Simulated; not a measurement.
{"formula": "Ag(C4H4N2)(NO2)", "space_group": "C2/c", "property": "spin–orbit splittings at the band edges", "method": {"name": "r²SCAN with spin–orbit coupling", "program": "dft", "known_error": "In our tests on 11 semiconductors with no atom heavier than tellurium, r²SCAN's split-off energies were typically 5% under the measured ones (in Carrier and Wei, arXiv:cond-mat/0403409), while its gaps are usually too narrow, and its spin splittings have had only one test against measurement (Sakano et al., arXiv:1205.3005)."}, "notes": ["The bands, and so the gap, were made self-consistent with spin–orbit coupling, with no atom moved.", "The crystal has an inversion, which with time reversal keeps every level twofold, so no band's spins are split.", "Coordinates of k are in the reciprocal axes of the conventional cell.", "The remaining notes are on the crystal's structure and ground state.", "Another structure of this formula may hold other molecules, as an isomer does, and then isn't a form of the same compound.", "r²SCAN+rVV10 puts Cu's and Ag's filled d levels too high, so such a compound's gap is typically 0.6 to 1.1 eV too narrow, and can close."], "caution": "The crystal's structure or ground state is in some doubt; see the notes after the results.", "structure": {"cell": {"a": 12.072, "b": 7.891, "c": 6.026, "beta": 96.54}, "sites": [["Ag", "4e", 0, 0.035, 0.25], ["C", "8f", 0.1676, 0.335, 0.3814], ["C", "8f", 0.242, 0.0815, 0.5049], ["O", "8f", 0.0736, 0.2503, 0.8648], ["N", "4e", 0, 0.6651, 0.25], ["N", "8f", 0.1598, 0.1663, 0.3865], ["H", "8f", 0.101, 0.4051, 0.2865], ["H", "8f", 0.2359, 0.0554, 0.0088]], "relaxed_in": "r²SCAN+rVV10", "starting_structure": "a measured one from the Crystallography Open Database"}, "values": {"r²SCAN_gap_without_the_coupling_eV": 1.7, "r²SCAN_gap_with_the_coupling_eV": 1.69, "valence_top_at": "zone-boundary point k = (1, 0, 0)", "conduction_bottom_at": "zone-boundary point k = (1, 0, 0)", "valence_spin_splitting_meV": 0, "valence_spin_splitting_coefficient_α_eV_Å": 0, "conduction_spin_splitting_meV": 0, "conduction_spin_splitting_coefficient_α_eV_Å": 0}, "ground_state": {"method": "r²SCAN+rVV10", "program": "dft", "energy_above_hull_meV_per_atom": 469, "magnetic_order": "none"}, "notes_on_the_results": {"notes": ["Without the coupling, neither edge is a threefold level that lies clear of the other bands, so no split-off energy is given.", "The remaining notes are on the crystal's structure and ground state.", "Its volume ends 7% smaller than in the measured structure from which it began.", "Another structure of this formula, a measured one (COD 7201960) in space group Pca2_1, lies 219 meV per atom below the crystal."]}, "run_times": {"this_property": ["r²SCAN single point (28 atoms, 32 k-points): 11 s on 4 vCPUs (AMD EPYC).", "r²SCAN single point (28 atoms, 126 k-points): 10 s on 16 vCPUs (AMD EPYC).", "r²SCAN single point with band energies (28 atoms, 32 k-points, bands at 79 k-points): 12 s on 16 vCPUs (AMD EPYC).", "r²SCAN single point with band energies (28 atoms, 32 k-points, bands at 5 k-points): 11 s on 4 vCPUs (AMD EPYC).", "r²SCAN+SOC single point with band energies (28 atoms, 32 k-points, with a search for the band edges over many further k-points): 13 s on 16 vCPUs (AMD EPYC).", "Together these used 11 vCPU-minutes."]}}